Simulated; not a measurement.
{"formula": "RhIr", "space_group": "C2/m", "property": "Mössbauer parameters", "of": {"nucleus": "193Ir"}, "method": {"name": "r²SCAN", "program": "dft", "known_error": "These runs use's own PAW data, which differ from the ground state's."}, "notes": ["Spin–orbit coupling is left out, which can move the gradients at and beside Ir. In our tests it moved some heavy elements' by next to nothing, and Bi's in Bi₂Se₃ by over half."], "values": {"sites": {"Ir": {"isomer_shift_mm_per_s": 0.47, "quadrupole_splitting_mm_per_s": -0.19, "Vzz_1e21_V_per_m2": -1.21, "asymmetry": 0.4, "Vzz_axis": "along b (towards a neighbouring Ir)"}}}, "structure": {"cell": {"a": 8.963, "b": 2.702, "c": 4.678, "beta": 99.98}, "sites": [["Rh", "4i", 0.1235, 0, 0.3745], ["Ir", "4i", 0.3734, 0, 0.1217]], "relaxed_in": "r²SCAN", "starting_structure": "a calculated one from the Open Quantum Materials Database"}, "ground_state": {"method": "r²SCAN", "program": "dft", "energy_above_hull_meV_per_atom": 0, "magnetic_order": "none"}, "notes_on_the_results": {"notes": ["The parameters are for atoms at rest. Velocities are for the γ ray of 73 keV. The splitting has the sign of eQVzz, for the ground level's tabulated quadrupole moment Q of +751 mb (Stone, IAEA, INDC(NDS)-0833, 2021).", "At Ir, a coarser mesh of k-points changes the quadrupole splitting by 0.01 mm/s.", "By Löwdin's projections in the DFT code, Ir's d orbitals hold 7.82 electrons, and dxy + dx²−y² − (dxz + dyz)/2 − dz² is +0.01, with z along the axis of Vzz. These counts move charge from anions to cations, so they compare only between sites with like neighbours, and to about 0.03 electron. A positive imbalance makes Vzz more positive, but uneven p orbitals, which aren't counted, often outweigh it.", "The isomer shift is against Ir metal, from the density at the nucleus by a straight line that is fitted to the measured shifts of 7 sites. So few sites make the known error itself unsure, and five of them are complex ions, which we calculated in salts of our own choice."]}, "run_times": {"this_property": ["r²SCAN single point with electric field gradients (4 atoms, 19,000 k-points): 41 s on 16 vCPUs (Intel Xeon).", "r²SCAN single point with electric field gradients on a coarser k-mesh as a check (4 atoms, 7,290 k-points): 36 s on 4 vCPUs (AMD EPYC).", "r²SCAN single point (4 atoms, 3,456 k-points): 15 s on 16 vCPUs (AMD EPYC).", "Together these used 17 vCPU-minutes."]}}